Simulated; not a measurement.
{"film": "amorphous In–Ga–Zn oxide (In:Ga:Zn = 10:1:1)", "defect": "one added H", "method": "Plane-wave PAW DFT in VASP 6.6.1, with the potentials In_d, Ga_d_GW, Zn, O and H, at 450 eV, in a periodic amorphous cell of about 72 metal atoms, made self-consistent at the one k-point (¼, ¼, ¼). Each run begins with a rough one in PBEsol, which in a charged cell gives a BRMIX warning, as it starts from neutral atoms. Every run is a single point at a structure that r²SCAN relaxed in our DFT code, in a cell that a learned potential had quenched. A defect's structure is a minimum from a search about one site. It needn't be the lowest there, nor its charge the stable one. The cell has one defect for about 100 O, and a uniform background cancels any charge. Its O are matched to the perfect film's by the least movement, which also names any vacant site, and a distance from the defect is from the nearest of that site and its H. r²SCAN and LAK are meta-GGAs, and HSE06 is a screened hybrid. A shift is a core electron's binding energy, as XPS sees it, less its element's mean in the perfect cell. An initial-state shift has no hole, and is that of the depth of r²SCAN's 1s level, for the metals too. A shift with the hole comes from the cost in total energy of taking an electron from one atom's O 1s, In 3d, Ga 2p or Zn 2p shell and out of the cell, while the valence electrons relax, without spin, and the atoms and the other core electrons are held. That cost less the 1s level's depth is set against its mean over eight O, or two atoms of that metal, drawn at random from the perfect cell, and the difference is added to the initial-state shift. A defect's cell is aligned with the perfect one on the levels of the half of the atoms that lie furthest from the defect. The atoms described are any hydroxyl's O, the nearest metal to any H on metal and, where electrons are trapped, the nearby metal or pair of metals whose spheres gain most s electrons in r²SCAN. Beside an H, those must also match the metals that hold the electrons in our DFT code. If that leaves no O or no metal, the most changed one is added, which is that within 4 Å whose 1s level the defect moves most, up or down. In, Ga and Zn count as bonded to O within 2.65, 2.35 and 2.5 Å, and to H within 2.45, 2.2 and 2.25, and H to O within 1.3.", "film's_making": "The film is modelled by 7 cubic, periodic and stoichiometric cells of 177 atoms, with no surface and no hydrogen of their own. A learned potential cooled each from a melt, at 30 K/ps from 1,900 to 700 K, at no pressure. Most compositions were cooled more slowly, but those like this one then tend to crystallise. 1 more of this film's cells was dropped for beginning to crystallise. r²SCAN relaxed the cells to zero pressure, though a cube keeps a shear stress of about 1 GPa, and aged them: it put a vacancy (neutral, and +2) or a proton at each O, or a hydride beside each metal atom, relaxed, undid that and relaxed again, and kept any form that was over 0.04 eV lower with no O–O or metal–metal bond. A wider search can still find lower ones. A sputtered or ALD film isn't made so, and its structure may differ.", "known_errors": "An initial-state shift can have the wrong sign beside a defect: in our first 450 or so defects, r²SCAN's hole added 0.4 to 1.0 eV at a hydroxyl, and took 0.3 to 1.0 eV from a metal with trapped electrons, 0.2 ± 0.1 from a hydride's metal and 0.1 ± 0.2 from an O beside a vacancy. Beside a charged defect that was alone, with no free carriers, the shifts would be roughly 0.2 eV higher for each positive charge and lower for each negative one, which can be 100% of them, and that isn't added. The few drawn atoms leave the zero of the shifts with a hole unsure by about 0.04 eV, or 8% of a shift of 0.5 eV. In five defects' cells, a cutoff of 600 eV or four k-points moved r²SCAN's shifts by at most 0.01 eV, or 2% of their mean size. Between gases, such shifts were within about 5% of those of PySCF with all electrons, though each metal had only two or three gases. No larger cell was tried, and no second code has repeated a film.", "lab_check": "Against hydroxyls' measured O 1s shifts in eight crystalline hydroxides and oxyhydroxides, r²SCAN's were 14% (0.16 eV) off on average, mostly too small, which passes our bar of 25%. LAK's and HSE06's were 12% off. In amorphous InGaZnO₄, ZnGa₂O₄ and ZnAl₂O₄, seven separations of O 1s from a metal's line, less the same in that metal's own oxide, were 92% (0.23 eV) off in r²SCAN, which misses that bar, though the sources themselves scatter by 0.1 to 0.3 eV. The shifts of metal–metal bonds in GaSe and InSe had the right sign and were 33% too small, but are too few for a test. No shift at a vacancy or a hydride was checked.", "series": "XPS shifts: added H atoms in amorphous In–Ga–Zn oxide (In:Ga:Zn = 10:1:1)", "cell": {"name": "cell 2, site 77", "atoms_with_no_defect": "In60 Ga6 Zn6 O105", "side_Å": 13.31, "film's_density_g/cm³": 6.57}, "charge": "−1", "hydrogen_is": "a hydroxyl", "atoms_within_4_Å_of_the_defect_or_described_below,_by_their_numbers_in_this_cell,_xyz_in_Å": "H 177: 0.00 0.00 0.00; O 169: -0.20 0.05 -0.95; O 77: 0.25 1.62 1.13; O 92: -0.49 -1.39 1.64; Ga 65: -1.50 -1.81 0.12; In 6: 0.94 1.93 -1.08; Zn 69: -0.38 0.41 2.56; O 157: 2.37 0.25 -1.15; O 110: -2.70 -0.49 -0.17; In 15: 0.96 -1.28 -2.24; O 136: -0.24 -2.61 -1.04; In 51: -2.30 0.56 -1.99; O 98: -0.88 2.05 -2.47; Ga 60: 0.85 -2.61 2.10; In 53: 3.42 -0.38 0.57; Ga 64: 1.72 2.51 1.92; O 97: -1.09 -0.53 -3.46; O 86: 2.43 -2.53 1.09; O 74: -2.29 0.70 2.93; O 113: 2.40 2.95 0.23; In 59: -3.57 1.00 1.11; In 12: -0.95 3.71 1.02; In 45: 2.80 -0.50 3.41", "about_this_form": ["A wider search in r²SCAN has since found a lower form at this site and charge.", "Its H is bonded as at charge +1, and metals nearby trap the two further electrons. Except in Ga-rich films with no In, such forms nearly always lie over their site's form at +1 in HSE06, even with the Fermi level at the conduction edge.", "The film doesn't go back once this defect is undone, so its changes include a lasting rearrangement."], "atoms": [{"line": "O 1s of atom 169", "is": "a hydroxyl's O", "neighbours_(and_how_many_O_each_metal_has)": "In at 2.19 Å (6 O), In at 2.19 Å (7 O), In at 2.40 Å (6 O); H at 0.971 Å", "from_the_defect_Å": 0.97, "in_the_perfect_film": "Zn at 1.97 Å (4 O), In at 2.13 Å (6 O), Ga at 2.15 Å (5 O), In at 2.21 Å (5 O)", "moved_from_there_Å": 2.49, "initial-state_shift_in_r²SCAN_eV": 0.49, "of_which_the_change_from_the_perfect_film_eV": 0.62, "shift_with_the_hole_eV": {"r²SCAN": 1.32, "LAK": 1.43, "HSE06": 1.34}}, {"line": "In 3d of atom 45", "is": "a metal with a share of the trapped electrons", "neighbours": "O at 2.13, 2.15, 2.18 and 2.59 Å; nearest metal In at 2.91 Å", "from_the_defect_Å": 4.44, "in_the_perfect_film": "O at 2.05, 2.08, 2.09, 2.10 and 2.33 Å; nearest metal Ga at 3.10 Å", "moved_from_there_Å": 0.38, "s_electrons_gained_in_r²SCAN": 0.13, "initial-state_shift_in_r²SCAN_eV": 0.45, "of_which_the_change_from_the_perfect_film_eV": 0.29, "shift_with_the_hole_eV": {"r²SCAN": -0.2, "LAK": -0.2, "HSE06": -0.24}}, {"line": "In 3d of atom 53", "is": "a metal with a share of the trapped electrons", "neighbours": "O at 2.08, 2.11, 2.21 and 2.42 Å; nearest metal In at 2.91 Å", "from_the_defect_Å": 3.49, "in_the_perfect_film": "O at 2.08, 2.13, 2.13, 2.19 and 2.29 Å; nearest metal In at 3.36 Å", "moved_from_there_Å": 0.3, "s_electrons_gained_in_r²SCAN": 0.1, "initial-state_shift_in_r²SCAN_eV": 0.4, "of_which_the_change_from_the_perfect_film_eV": 0.15, "shift_with_the_hole_eV": {"r²SCAN": -0.17, "LAK": -0.23, "HSE06": -0.2}}], "other_atoms_within_4_Å": {"columns": "the atom (and its neighbours), its distance from the defect in Å, its initial-state shift in r²SCAN, and the change in that from the perfect film, in eV", "rows": ["O 77 (In2GaZn, was In2Ga) 2.00 0.32 0.21", "O 92 (Ga2Zn) 2.21 0.52 0.10", "Ga 65 (4 O) 2.35 0.06 0.17", "In 6 (7 O, was 6 O) 2.40 0.37 0.19", "Zn 69 (4 O) 2.62 0.26 0.23", "O 157 (In4) 2.65 0.11 -0.34", "O 110 (In2Ga) 2.75 -0.32 -0.31", "In 15 (6 O) 2.75 0.53 0.27", "O 136 (In3Ga, was In2Ga) 2.82 0.29 0.12", "In 51 (6 O, was 5 O) 3.09 -0.11 -0.06", "O 98 (In4) 3.33 0.04 -0.22", "Ga 60 (4 O) 3.46 0.09 -0.06", "Ga 64 (4 O, was 5 O) 3.60 0.28 0.40", "O 97 (In4) 3.66 -0.32 -0.06", "O 86 (In3Ga) 3.67 0.28 -0.15", "O 74 (In3Zn) 3.79 0.39 0.23", "O 113 (In3Ga) 3.81 0.25 0.19", "In 59 (6 O) 3.87 -0.03 0.03", "In 12 (5 O) 3.96 0.21 0.39"]}, "initial-state_shifts_in_r²SCAN_of_the_cell's_104_O_other_than_a_hydroxyl's": {"mean_change_from_the_perfect_film_of_the_10_within_4_Å_eV": -0.02, "greatest_eV": {"here": 1.05, "at_the_same_sites_in_the_perfect_film": 1.03}, "number_over_+0.8_eV": {"here": 2, "at_the_same_sites_in_the_perfect_film": 2}}, "rough_addition_to_the_shifts_beside_the_defect_if_it_were_alone,_with_no_background_or_free_carriers,_as_a_point_charge_in_the_film's_calculated_static_permittivity_eV": -0.17, "mean_seconds_for_one_hole_on_16_vCPUs,_with_the_last_two_starting_from_r²SCAN's_orbitals": {"the start in PBEsol": 333, "r²SCAN": 520, "LAK": 630, "HSE06": 3144}, "run_times": ["r²SCAN ground state, with core levels and field gradients, in VASP, 2 runs (177 to 178 atoms): 630 to 861 s each on 16 vCPUs (AMD EPYC, Intel Xeon).", "single points with a core hole in r²SCAN, then LAK, then HSE06, in VASP, 3 runs (178 atoms): 4,253 to 5,264 s each on 16 vCPUs (AMD EPYC).", "LAK ground state, with core levels and field gradients, in VASP (178 atoms): 919 s on 16 vCPUs (AMD EPYC).", "HSE06 ground state, with core levels and field gradients, in VASP (178 atoms): 3,838 s on 16 vCPUs (AMD EPYC)."]}